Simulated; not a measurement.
{"property": "XPS core-level shifts at a defect", "host": "Hf₀.₅Zr₀.₅O₂ in hafnia's polar orthorhombic form, with Hf and Zr in alternate (001) planes", "formula": "HfZrO4", "space_group": "Pc", "defect": "Al on a site of Zr next to an interstitial H", "symbol": "Al_Zr–H_i(-2)", "charge": -2, "series": ["Core-level shifts of Al in Hf₀.₅Zr₀.₅O₂ in hafnia's polar orthorhombic form, with Hf and Zr in alternate (001) planes", "Core-level shifts of the host's atoms around a guest on a site of Zr next to an interstitial H in Hf₀.₅Zr₀.₅O₂ in hafnia's polar orthorhombic form, with Hf and Zr in alternate (001) planes"], "method": "Every value is calculated by DFT, and not measured, in the plane-wave PAW program VASP 6.6.1. The cell has 144 sites, on a lattice from r²SCAN in our DFT code, with one mean-value k-point, a cutoff of 410 eV and the PAW files Al_GW, H, Hf_sv_GW, O and Zr_sv. The start is the lowest state of this charge in an earlier search of many sites, shapes and spins, in r²SCAN and HSE06. Its relaxation is in the meta-GGA r²SCAN, as a closed shell. That state's bonds, charges and core levels are used to choose at most three atoms, within 5.5 Å of the defect. On that structure, r²SCAN, the screened hybrid HSE06 and the GGA PBEsol give each one's binding energy as the difference of two total energies (ΔSCF), without and with a whole core hole. Its electron leaves the cell, the valence electrons relax, and the atoms and the other core electrons are held. The hole has no spin, and there is no spin–orbit coupling. Such an energy holds a constant of the PAW file, so only its shift is given, from a reference in the same supercell. Our own code aligns each cell with the perfect one by its far atoms' core levels, and takes out the potential of a charged defect's images, as Kumagai and Oba's point charges (Phys. Rev. B 89, 195205) in the crystal's calculated static permittivity. Bader charges are from critic2, with the smooth valence density summed in the whole density's basins, so they can differ from all-electron ones. The warm-ups start from neutral atoms' density, which in a charged cell draws a harmless warning from VASP's mixer (BRMIX).", "definitions": "A positive shift is to a higher binding energy. It's that between two peaks of one sample, with one Fermi level, in the limit of few defects. A defect that moves the Fermi level also moves all the peaks together, which isn't counted. A charged defect's own potential is counted, with no screening by free carriers or by a nearby defect of the other sign. The initial-state part is from the Kohn–Sham core level in the ground state, and the screening part is the rest, which is negative where the electrons screen the hole better than at the reference. The final state is the one that an SCF with a closed shell reached, and there are no satellites, widths or intensities. Few atoms lie beside a dilute defect, so a shift doesn't show that its peak could be seen. A small v is a vacancy.", "lab_check": "This method missed its lab check, whose mark was a mean miss of 25%. On 36 shifts of a host's atom with one or two known bonds changed, r²SCAN's mean miss was 0.63 eV, or 56% of the measured shifts' mean size (59% in HSE06 and 52% in PBEsol). Of the 34 that were measured at 0.3 eV or more, it gave 33 the right sign and 1 almost no shift, but it gave the smaller shift of Si–H in silicon the wrong sign. All are lines of O, C, Si, Ge or As, so no metal's line was checked, and none was measured at a lone defect in a bulk crystal. They are of the same bond at a surface, at an interface or in a film, where its strain, screening and charge differ. Our shift was too large in 13 of the 14 where our defect was charged (mostly O–H), and too small in 15 of the 22 where it was neutral. On 6 shifts between two forms of a guest, mostly in heavily doped or implanted samples, r²SCAN's mean miss was 2.55 eV (89%), with every sign right. Most of that miss is from two shifts in SiO₂ between forms of opposite charge, which it made about 2.5 times too large.", "known_error": "In our tests in r²SCAN, a cell about twice as large moved 35 shifts at 16 charged defects by a mean 0.02 eV (1.5% of their mean size) and at most 0.08, and 12 shifts at 6 neutral ones by a mean 0.04 eV (6%) and at most 0.15, at a deep defect in silicon. A cutoff of 600 eV with harder PAW files for the light elements moved 20 shifts by a mean 0.01 eV (0.7%). Like atoms' core levels in the perfect cells differ by up to 0.04 eV, and mostly by under 0.01, so a shift of under 0.1 eV means little. Searching 61 defects again, with three times the random moves, found a lower state at 7 of their 183 stable charges (4%).", "notes": ["H has no core level.", "In our tests on a few gas molecules, the frozen core of this PAW file for Al put two Al 2p shifts a mean 0.15 eV (12%) off all-electron ΔSCF's in PySCF.", "In our tests on a few gas molecules, this PAW file for Hf, with its frozen core, made Hf 4f shifts from the HfO₂ molecule's line about 0.3 eV (19%) larger than all-electron ΔSCF's in PySCF."], "lines": [{"line": "Al 2p", "atom": "Al2", "which": "the defect's own Al", "neighbours_in_r²SCAN": "6 O at 1.91 to 2.07 Å", "Bader_charge_in_r²SCAN_e": 2.52, "against": "the line of Al_Hf(-1) in the same crystal", "shift_eV": {"r²SCAN": -0.1, "HSE06": -0.1, "PBEsol": -0.09}, "agreement_between_methods": "The three methods agree that it's within 0.1 eV of zero. They span 0.01 eV.", "parts_in_r²SCAN_eV": {"initial_state": -0.1, "screening": 0.0}, "alignment_and_images_included_in_r²SCAN_eV": -0.09, "reference_sites_in_r²SCAN": [{"neighbours": "6 O at 1.89 to 2.12 Å", "Bader_charge_e": 2.52}]}, {"line": "O 1s", "atom": "O7", "which": "the O whose bonds the defect changes most, or one of several such, which is on or near a site of its own, 2.0 Å from the nearest part of the defect", "neighbours_in_r²SCAN": "1 Al at 2.00 Å, 2 Hf at 2.10 to 2.24 Å and 1 Zr at 2.39 Å", "Bader_charge_in_r²SCAN_e": -1.42, "against": "the line of O on the same kind of site in the perfect crystal", "shift_eV": {"r²SCAN": -0.54, "HSE06": -0.58, "PBEsol": -0.53}, "shift_from_the_mean_line_of_all_its_sites_eV": {"r²SCAN": -0.32, "HSE06": -0.35, "PBEsol": -0.31}, "agreement_between_methods": "The three methods agree on the sign. They span 0.05 eV, or 9% of their mean size.", "parts_in_r²SCAN_eV": {"initial_state": -0.61, "screening": 0.07}, "alignment_and_images_included_in_r²SCAN_eV": -0.3, "reference_sites_in_r²SCAN": [{"is_this_atom's": true, "share": 0.25, "neighbours": "2 Hf at 2.12 to 2.24 Å and 2 Zr at 2.15 to 2.26 Å", "Bader_charge_e": -1.34, "shift_from_the_mean_eV": 0.21}, {"share": 0.25, "neighbours": "2 Hf at 2.13 to 2.25 Å and 2 Zr at 2.13 to 2.26 Å", "Bader_charge_e": -1.34, "shift_from_the_mean_eV": 0.23}, {"share": 0.25, "neighbours": "2 Hf at 2.04 to 2.13 Å and 1 Zr at 2.17 Å", "Bader_charge_e": -1.32, "shift_from_the_mean_eV": -0.22}, {"share": 0.25, "neighbours": "2 Zr at 2.04 to 2.16 Å and 1 Hf at 2.13 Å", "Bader_charge_e": -1.32, "shift_from_the_mean_eV": -0.22}]}, {"line": "Hf 4f", "atom": "Hf6", "which": "the Hf whose bonds the defect changes most, or one of several such, which is on or near a site of its own, 2.0 Å from the nearest part of the defect", "neighbours_in_r²SCAN": "1 H at 1.99 Å and 7 O at 2.03 to 2.36 Å", "Bader_charge_in_r²SCAN_e": 2.58, "against": "the line of Hf in the perfect crystal", "shift_eV": {"r²SCAN": -0.49, "HSE06": -0.52, "PBEsol": -0.48}, "agreement_between_methods": "The three methods agree on the sign. They span 0.04 eV, or 8% of their mean size.", "parts_in_r²SCAN_eV": {"initial_state": -0.36, "screening": -0.13}, "alignment_and_images_included_in_r²SCAN_eV": -0.3, "reference_sites_in_r²SCAN": [{"neighbours": "7 O at 2.04 to 2.25 Å", "Bader_charge_e": 2.66}]}], "structure_in_r²SCAN": {"shape": "One H lies between the sites, with 1 Hf at 1.99 Å, 5 O at 2.14 to 2.37 Å and 2 Zr at 2.15 to 2.16 Å. One Al lies on a 7-fold site of Zr, with 6 O at 1.91 to 2.07 Å. Those two atoms are 3.32 Å apart. Of the host's other atoms, these have drawn together: Hf–O from 3.28 to 2.42 Å.", "largest_force_eV_per_Å": 0.03, "triplet_above_the_closed_shell_at_this_structure_and_k_point_eV": 4.08, "nearest_and_most_shifted_atoms": {"columns": "atom, x, y and z (Å from the defect's middle), Bader charge (e), and initial-state shift (eV; Al 2p, Hf 4f, O 1s and Zr 3d) from its own site in the perfect crystal, or for one of the defect's own atoms from its reference", "rows": ["H1 1.644 0.148 0.163 -0.54 –", "Al2 -1.644 -0.148 -0.163 +2.52 -0.10", "O3 -2.017 0.799 1.453 -1.42 -0.37", "O4 -0.565 1.213 -0.991 -1.43 -0.29", "O5 -3.177 0.772 -0.994 -1.39 -0.36", "Hf6 1.515 -0.252 2.107 +2.58 -0.36", "O7 -2.324 -1.458 -1.520 -1.42 -0.61", "O8 -0.212 -1.187 0.793 -1.41 -0.47", "O9 -2.734 -1.510 0.946 -1.39 -0.36", "O10 2.352 1.169 -1.574 -1.33 -0.25", "Zr11 1.136 2.197 -0.235 +2.62 -0.11", "Zr12 3.739 -0.166 -0.277 +2.62 -0.16", "O13 2.619 -1.726 0.978 -1.34 -0.32", "O14 3.317 0.774 1.579 -1.32 -0.04", "O15 0.616 1.523 1.685 -1.29 -0.10", "O16 2.841 -1.487 -1.605 -1.34 -0.20", "Zr17 1.176 -2.544 -0.358 +2.66 -0.43", "O18 0.354 -1.364 -1.786 -1.28 -0.77", "O19 2.923 3.672 -1.673 -1.29 -0.65", "Zr20 3.881 4.859 -0.327 +2.65 -0.42"]}, "references": {"Al_Hf(-1)": "One Al lies on a 7-fold site of Hf, with 6 O at 1.89 to 2.12 Å."}, "primitive_cell_Å": ["0.0000 5.0511 0.0000", "-0.0077 0.0000 5.0781", "5.2654 0.0000 -0.0080"], "supercell_matrix": [[-2, 1, -1], [1, -2, -1], [-1, -2, 1]], "nearest_image_Å": 12.5}, "run_times": ["r²SCAN relaxation in VASP, with core levels and a triplet's single point, 2 runs (144 to 145 atoms): 641 to 996 s each on 16 vCPUs (AMD EPYC).", "r²SCAN relaxation of the perfect cell in VASP, with core levels (144 atoms): 748 s on 16 vCPUs (AMD EPYC).", "r²SCAN single point in VASP, and its Bader charges in critic2, 3 runs (144 to 145 atoms): 185 to 247 s each on 16 vCPUs (AMD EPYC, Intel Xeon).", "r²SCAN single points without a core hole and with each, in VASP, from a semilocal warm-up, 4 runs (144 to 145 atoms): 366 to 1,071 s each on 16 vCPUs (AMD EPYC).", "HSE06 single point without a core hole, in VASP, from a semilocal warm-up, 3 runs (144 to 145 atoms): 1,212 to 1,790 s each on 16 vCPUs (AMD EPYC, Intel Xeon).", "HSE06 single point with a core hole, in VASP, from a semilocal warm-up, 9 runs (144 to 145 atoms): 953 to 1,762 s each on 16 vCPUs (AMD EPYC, Intel Xeon).", "PBEsol single points without a core hole and with each, in VASP, from a semilocal warm-up, 4 runs (144 to 145 atoms): 208 to 459 s each on 16 vCPUs (AMD EPYC, Intel Xeon).", "PBEsol single point without a core hole, in VASP, from a semilocal warm-up (144 atoms): 122 s on 16 vCPUs (AMD EPYC)."]}